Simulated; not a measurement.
{"film": "amorphous In–Ga–Zn oxide (In:Ga:Zn = 1:1:2)", "defect": "one added H", "method": "Plane-wave PAW DFT in VASP 6.6.1, with the potentials In_d, Ga_d_GW, Zn, O and H, at 450 eV, in a periodic amorphous cell of about 72 metal atoms, made self-consistent at the one k-point (¼, ¼, ¼). Each run begins with a rough one in PBEsol, which in a charged cell gives a BRMIX warning, as it starts from neutral atoms. Every run is a single point at a structure that r²SCAN relaxed in our DFT code, in a cell that a learned potential had quenched. A defect's structure is a minimum from a search about one site. It needn't be the lowest there, nor its charge the stable one. The cell has one defect for about 100 O, and a uniform background cancels any charge. Its O are matched to the perfect film's by the least movement, which also names any vacant site, and a distance from the defect is from the nearest of that site and its H. r²SCAN and LAK are meta-GGAs, and HSE06 is a screened hybrid. A quadrupole coupling, as NMR sees it, is C_Q = eQV_zz/h, where V_zz is the largest principal value in size of the electric field gradient at the nucleus, with the atoms at rest and no spin. η is that tensor's asymmetry, from 0 to 1, and near 1 the sign of C_Q means little. Q is 2.85783 for ²H, −25.58 for ¹⁷O, 772 for ¹¹⁵In, 107 for ⁷¹Ga and 122 for ⁶⁷Zn, in mb (Pyykkö, Mol. Phys. 116, 1328, 2018), the last good to 8%. The cores are frozen, so their polarisation is left out. The atoms described are any H, any hydroxyl's O, the nearest metal to any H on metal and, where electrons are trapped, the nearby metal or pair of metals whose spheres gain most s electrons in r²SCAN. Beside an H, those must also match the metals that hold the electrons in our DFT code. If that leaves no O or no metal, the most changed one is added, which is that within 4 Å whose 1s level the defect moves most, up or down. In, Ga and Zn count as bonded to O within 2.65, 2.35 and 2.5 Å, and to H within 2.45, 2.2 and 2.25, and H to O within 1.3.", "film's_making": "The film is modelled by 8 cubic, periodic and stoichiometric cells of 162 atoms, with no surface and no hydrogen of their own. A learned potential cooled each from a melt, at 30 K/ps from 1,900 to 700 K, at no pressure. Most compositions were cooled more slowly, but those like this one then tend to crystallise. r²SCAN relaxed the cells to zero pressure, though a cube keeps a shear stress of about 1 GPa, and aged them: it put a vacancy (neutral, and +2) or a proton at each O, or a hydride beside each metal atom, relaxed, undid that and relaxed again, and kept any form that was over 0.04 eV lower with no O–O or metal–metal bond. A wider search can still find lower ones. A sputtered or ALD film isn't made so, and its structure may differ.", "known_errors": "Against PySCF's r²SCAN with all electrons in 11 small molecules, the gradients at In, Ga and Zn were on average 10 to 12% too small with the usual potentials, and 2 to 4% with semicore ones, which free the next s and p shells. With either they were about 4% too small at O, and 3% too large at H. In four cells of amorphous InGaZnO₄, semicore potentials raised In's by 10%, Ga's by 9% and Zn's by 4%. No value here is corrected for that. In five defects' cells with the usual potentials, a cutoff of 600 eV or four k-points moved an element's in r²SCAN by under 1% on average. No larger cell was tried, and no second code has repeated a film.", "lab_check": "Against seven measured couplings of Zn, Ga and O in crystalline oxides and hydroxides, r²SCAN's median miss was 20%, which misses our bar of 15%, LAK's 20% and HSE06's 18%. r²SCAN's were 20 to 26% too small at three Ga, 43% at the one Zn, and up to 17% too large at three O. With semicore potentials, which we tried afterwards, its median miss was 18%. We found none at In or H, or in a film.", "series": "Quadrupole couplings: added H atoms in amorphous In–Ga–Zn oxide (In:Ga:Zn = 1:1:2)", "cell": {"name": "cell 8, site 130", "atoms_with_no_defect": "In18 Ga18 Zn36 O90", "side_Å": 12.73, "film's_density_g/cm³": 5.67}, "charge": "−1", "hydrogen_is": "H on metal", "atoms_within_4_Å_of_the_defect_or_described_below,_by_their_numbers_in_this_cell,_xyz_in_Å": "H 162: 0.00 0.00 0.00; Ga 28: -0.68 1.51 -0.06; Zn 60: -0.81 -1.13 -1.12; Zn 68: 1.92 0.29 -1.31; O 126: -0.97 1.19 1.81; O 89: 0.39 1.63 -1.72; O 140: 1.04 -1.39 -1.67; Ga 29: -1.11 -0.63 2.07; O 130: -2.06 -1.25 0.61; O 91: 0.61 -1.17 2.54; O 145: -2.52 1.60 -0.57; O 161: -1.74 -0.06 -2.62; O 119: 3.09 0.88 0.10; O 129: -0.49 3.46 -0.04; Ga 27: 1.76 -2.89 -0.94; O 108: -1.57 -2.93 -1.60; O 72: 1.18 -3.50 0.66; Zn 69: -3.76 -0.22 0.17", "about_this_form": ["This form came from a search for H on metal, which usually isn't the lowest at this charge: in r²SCAN a hydroxyl beside a metal–metal bond is often lower."], "nuclei": [{"nucleus": "²H of atom 162", "is": "an H on metal", "neighbours_(and_how_many_O_each_metal_has)": "Ga at 1.66 Å (4 O), Zn at 1.78 Å (4 O); nearest O at 2.37 and 2.40 Å", "C_Q_MHz": {"r²SCAN": 0.046, "LAK": 0.048, "HSE06": 0.048}, "η": {"r²SCAN": 0.24, "LAK": 0.23, "HSE06": 0.3}}, {"nucleus": "¹⁷O of atom 126", "is": "the most changed O within 4 Å", "neighbours_(and_how_many_O_each_metal_has)": "Ga at 1.85 Å (4 O), Ga at 1.92 Å (4 O), In at 2.10 Å (6 O)", "from_the_defect_Å": 2.37, "in_the_perfect_film": "Ga at 1.81 Å (4 O), Ga at 1.86 Å (4 O), In at 2.19 Å (6 O)", "moved_from_there_Å": 0.32, "in_the_perfect_film_in_r²SCAN": {"C_Q_MHz": 5.64, "η": 0.47}, "C_Q_MHz": {"r²SCAN": 5.26, "LAK": 4.87, "HSE06": 5.49}, "η": {"r²SCAN": 0.41, "LAK": 0.46, "HSE06": 0.39}}, {"nucleus": "⁷¹Ga of atom 28", "is": "the nearest metal to an H on metal", "neighbours": "O at 1.91, 1.92, 1.96 and 1.98 Å; H at 1.66 Å; nearest metal Zn at 2.84 Å", "from_the_defect_Å": 1.66, "in_the_perfect_film": "O at 1.81, 1.84, 1.87 and 1.90 Å; nearest metal Ga at 2.77 Å", "moved_from_there_Å": 0.24, "in_the_perfect_film_in_r²SCAN": {"C_Q_MHz": -19.1, "η": 0.89}, "C_Q_MHz": {"r²SCAN": 18.6, "LAK": 18.6, "HSE06": 19.2}, "η": {"r²SCAN": 0.34, "LAK": 0.35, "HSE06": 0.35}}], "other_atoms_within_4_Å": {"columns": "the atom (and its neighbours), its distance from the defect in Å, C_Q in MHz in the perfect film in r²SCAN, the same here in r²SCAN, LAK and HSE06, and η here in r²SCAN", "rows": ["Zn 60 (4 O and 1 H, was 4 O) 1.78 -17.8 14.3 14.7 14.9 0.64", "Zn 68 (4 O) 2.34 -17.5 -17.3 -17.5 -18.1 0.48", "O 89 (InGa2Zn, was Ga2Zn) 2.40 3.90 1.92 1.75 2.03 0.81", "O 140 (GaZn2) 2.41 4.42 3.42 3.17 3.56 0.80", "Ga 29 (4 O) 2.43 20.1 16.6 16.5 17.1 0.19", "O 130 (InGaZn2) 2.49 -1.63 2.12 2.08 2.21 0.96", "O 91 (Ga2Zn) 2.86 5.38 5.37 5.01 5.57 0.47", "O 145 (InGaZn2) 3.03 3.53 3.38 3.14 3.60 0.38", "O 161 (In2Zn2) 3.15 -4.42 -4.44 -4.25 -4.67 0.52", "O 119 (Ga2Zn) 3.21 5.28 5.44 5.06 5.65 0.18", "O 129 (InGa2Zn) 3.49 2.23 -2.03 -1.94 -2.08 0.91", "Ga 27 (4 O) 3.51 -9.0 -11.8 -11.9 -12.5 0.70", "O 108 (In2Zn2) 3.69 2.21 1.88 1.78 1.97 0.64", "O 72 (InGaZn) 3.75 4.65 4.66 4.24 4.93 0.57", "Zn 69 (5 O) 3.77 22.6 24.6 25.4 25.0 0.84"]}, "run_times": ["r²SCAN ground state, with core levels and field gradients, in VASP, 2 runs (162 to 163 atoms): 575 to 724 s each on 16 vCPUs (AMD EPYC, Intel Xeon).", "LAK ground state, with core levels and field gradients, in VASP (163 atoms): 617 s on 16 vCPUs (Intel Xeon).", "HSE06 ground state, with core levels and field gradients, in VASP (163 atoms): 3,059 s on 16 vCPUs (Intel Xeon)."]}